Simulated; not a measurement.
{"formula": "Sc2CrC2", "space_group": "C2/m", "property": "orbital make-up of the electronic states", "method": {"name": "r²SCAN, with Löwdin's projections of the states", "program": "our DFT code", "known_error": "In our tests on 61 crystals, our DFT code and VASP agreed within 0.05 eV on a centre and 1 point on a share nine times in ten, but another choice of orbitals often changes a share by 10 to 60% of itself, and typically moves a centre by 0.1 eV, or by 0.3 for an early metal's d and 0.7 for a metal's p."}, "notes": ["Our DFT code projects the states on free atoms' orbitals, made orthogonal by Löwdin's method, and our own script averages over energy, so counts and shares are approximate.", "A shell's centre is the mean energy of the middle 80% of its filled states, over all its element's atoms, and its marks are the means around their 10% and 90% points. Its count includes its share of the bonds, so a formally empty shell has one too.", "Energies are from the Fermi level, and states are counted down to −17 eV. A shell may have gaps between its marks, so its centre is a mean and needn't be a level. Weight in a distant band can pull a mark far out, and the centre too.", "Densities of states are of both spins, and are converged to about 5%, except beside narrow peaks and in dips. Those at the Fermi level are averaged over about 0.1 eV, so beside a steep edge they take in its tail.", "The rest of the states lies in shells that aren't named, such as most elements' outer s, or in no orbital, as between the atoms. Most metals' empty p shells aren't projected on, so their neighbours' counts and shares take in part of that weight.", "The d shell of Sc is wide enough to take in part of the neighbours' states, so its weight in the filled states and at the Fermi level can be too high.", "The remaining notes are on the crystal's structure and ground state.", "r²SCAN puts the magnetic metals Cr, Fe and Co too low in energy beside many of their compounds, so one that has been made can seem unstable, most of all where that element is among its competing phases.", "r²SCAN can give a metal moments that are too large, or that the real one lacks, and can choose the wrong order."], "values": {"filled_shells": {"Sc 3d": {"electrons_per_atom": 1.7, "centre_eV": null, "lower_mark_eV": null, "upper_mark_eV": -0.3}, "Cr 3d": {"electrons_per_atom": 5.0, "centre_eV": -2.47, "lower_mark_eV": -5.8, "upper_mark_eV": -0.7}, "C 2p": {"electrons_per_atom": 3.4, "centre_eV": -2.99, "lower_mark_eV": -4.5, "upper_mark_eV": -1.6}}, "states_at_the_fermi_level_per_eV_per_atom": 0.38, "mean_states_per_eV_per_atom_in_ranges_from_the_fermi_level": {"−1.5 to 0 eV": 0.45, "−0.3 to 0 eV": 0.4, "0 to 0.3 eV": 0.44, "0 to 1.5 eV": 0.58}, "shares_at_the_fermi_level_percent": {"Sc 3d": 51, "Cr 3d": 33, "C 2p": 10, "the rest": 7}, "states_at_the_fermi_level_per_eV_per_atom_of_its_element": {"Sc 3d": 0.48, "Cr 3d": 0.62, "C 2p": 0.095}}, "structure": {"cell": {"a": 10.307, "b": 4.695, "c": 6.271, "beta": 116.78}, "sites": [["Sc", "4i", 0.0249, 0, 0.2622], ["Sc", "4i", 0.3244, 0, 0.8914], ["Cr", "4i", 0.3619, 0, 0.377], ["C", "4i", 0.1824, 0, 0.1103], ["C", "4i", 0.4916, 0, 0.7235]], "relaxed_in": "r²SCAN", "starting_structure": "a calculated one from the Alexandria database"}, "ground_state": {"method": "r²SCAN", "program": "our DFT code", "energy_above_hull_meV_per_atom": 67, "magnetic_order": "antiferromagnetic"}, "notes_on_the_results": {"notes": ["Part of Sc 3d lies far down, among the s bands, which pull its lower mark down to −7.8 eV, and can pull its centre too, which comes out at −2.45 eV, so neither is given as a value.", "Within 1.5 eV of the Fermi level the density of states, per eV and atom and averaged over about 0.1 eV, is highest (0.76) at +0.45 eV. Within 1.5 eV of the Fermi level it is lowest (0.29) at −0.85 eV."]}, "run_times": {"this_property": ["Our DFT code, r²SCAN single point with density of states (20 atoms, 9×9×9 k-mesh, 16×16×16 k-mesh for the density of states, spin-polarised): 8.1 min on 16 vCPUs (AMD EPYC)."]}}